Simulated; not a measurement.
{"formula": "ErAu2", "space_group": "I4/mmm", "property": "relaxed structure and ground state", "method": {"name": "r²SCAN", "program": "VASP 6.6.1", "in_general": "The crystal is relaxed with density functional theory in VASP, a plane-wave PAW code, using r²SCAN, a meta-GGA functional, with spin. DFT starts from a learned potential's guess (PET-MAD or PET-OMat) where that lies near the starting structure, and from the starting structure too where the guess goes far. A few collinear magnetic orders are tried wherever a moment survives, and the relaxation keeps the starting symmetry unless such an order lowers it. All this is at 0 K, for perfectly ordered crystals, without zero-point energy, spin–orbit coupling, a Hubbard U or long-range dispersion forces. VASP gives the energies, forces and stresses, and our own optimiser moves the atoms and the cell, with the stress corrected for the finite cutoff.", "caveats": ["Holding 4f in the core leaves false steps in formation energy. Beyond La's own error against measurement, our sesquioxides in plain r²SCAN are bound too weakly by 0.4 eV for each Pr, 0.2 for Nd and 0.1 for Sm, Gd or Lu, and too strongly by 0.1 for Tb to Er and 0.25 for Tm.", "The steps are smaller in halides and alloys. The energy above competing phases mostly cancels these steps. A frozen 4f shell overstates the lanthanides' contraction. In our r²SCAN tests against measured cells, insulators' volumes were typically 2% too large with Pr or Nd and 1 to 2% too small with Dy to Tm, against 0.5% too large with Y, La or Lu.", "Our PAW files hold the 4f electrons of Er in the core, as those of a trivalent ion, so its 4f moments and levels are left out unless a method treats that shell by name."]}, "notes": ["Er is calculated as trivalent, with its 4f electrons held in the core, so their moment and levels are left out.", "Holding 4f in the core leaves false steps in formation energy. Beyond La's own error against measurement, our sesquioxides in plain r²SCAN are bound too weakly by 0.4 eV for each Pr, 0.2 for Nd and 0.1 for Sm, Gd or Lu, and too strongly by 0.1 for Tb to Er and 0.25 for Tm. The steps are smaller in halides and alloys. The energy above competing phases mostly cancels these steps. A frozen 4f shell overstates the lanthanides' contraction. In our r²SCAN tests against measured cells, insulators' volumes were typically 2% too large with Pr or Nd and 1 to 2% too small with Dy to Tm, against 0.5% too large with Y, La or Lu."], "values": {"volume_Å3_per_atom": 20.23, "density_g_per_cm3": 15.36, "band_gap_eV": 0.0, "magnetic_order_without_4f_moments": "none"}, "structure": {"cell": {"a": 3.686, "c": 8.932}, "sites": [["Er", "2a", 0, 0, 0], ["Au", "4e", 0, 0, 0.3354]], "relaxed_in": "r²SCAN", "starting_structure": "a measured one from the Crystallography Open Database", "before_relaxation": {"space_group": "I4/mmm", "cell": {"a": 3.662, "c": 8.92}, "sites": [["Er", "2a", 0, 0, 0], ["Au", "4e", 0, 0, 0.333]]}}, "measured": ["Measured at an unlisted temperature: a = 3.662 Å and c = 8.920 Å (Atoji, The Journal of Chemical Physics, 1972; COD 1510393). The relaxed volume is 1.4% larger. In the measured cell, the relaxed fractional coordinates put every atom within 0.03 Å of its measured place."], "notes_on_the_results": {"notes": ["Relaxed ErAu₂: space group I4/mmm, 3 atoms in the primitive cell, 20.23 Å³ per atom, 15.36 g/cm³", "Neighbours: Er has 10 Au (8 at 2.99 and 2 at 3.00 Å). Au has 5 Au (1 at 2.94 and 4 at 3.02 Å) and 5 Er (4 at 2.99 and 1 at 3.00 Å). The shortest Er–Er distance is 3.69 Å.", "Formation energy: −0.959 eV per atom, from hcp Er (space group P6_3/mmc) and fcc Au (space group Fm-3m).", "Magnetism: no moments. No lower state came from starting with parallel spins. Er's 4f moment is left out, since its 4f electrons are held in the core.", "Band gap (r²SCAN): none, so it is a metal. The density of states at the Fermi level, averaged over about 0.1 eV, is 0.33 per eV per atom."]}, "run_times": {"this_calculation": ["VASP, r²SCAN single point, 3 runs (3 atoms, light settings): from 40 s (400 k-points) to 48 s (400 k-points, spin-polarised) on 4 vCPUs, summing to 2.2 min.", "The learned potential PET-OMat, finite-difference Hessian to precondition DFT's relaxation, 2 runs (3 atoms): 8 to 9 s each on 4 vCPUs (Intel Xeon).", "VASP, r²SCAN relaxation (3 atoms, 400 k-points, 2 steps): 1.8 min on 4 vCPUs (AMD EPYC).", "VASP, r²SCAN relaxation (3 atoms, 1,944 k-points, 2 steps): 89 s on 16 vCPUs (AMD EPYC).", "VASP, r²SCAN single point with band energies (3 atoms, 864 k-points, bands at 153 k-points): 2.7 min on 4 vCPUs (AMD EPYC).", "Together these used 52 vCPU-minutes."]}}